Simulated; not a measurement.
{"formula": "Li3RhF6", "space_group": "R-3", "property": "effective masses", "method": {"name": "r²SCAN without spin–orbit coupling or phonons, as the bare bands' conductivity masses, averaged over each edge's carriers at 300 K", "program": "The DFT code and BoltzTraP2 26.3.1"}, "notes": ["A carrier's mass is the harmonic mean over directions.", "The distance to the next band is the least at one k-point, among the states within 0.1 eV of the edge.", "Coordinates of k are in the reciprocal axes of the conventional cell.", "The remaining notes are on the crystal's structure and ground state.", "In our tests on compounds of Rh, Ir, Pd, Pt or Au with oxygen or a halogen, the gap in r²SCAN was typically 30 to 50% narrower than HSE06's, which may itself be too wide."], "caution": "Some of these results are doubtful; see the notes after them.", "values": {"electron_mass_mₑ": 11, "electron_masses_by_direction_mₑ": {"in the ab plane": 9.0, "along c": 16}, "electron_density_of_states_mass_mₑ": 16, "effective_density_of_conduction_states_at_300_K_per_cm3": 1.7e+21, "conduction_bottom_at": "Γ", "distance_to_the_next_conduction_band_eV": 0.0, "hole_mass_mₑ": 23, "hole_masses_by_direction_mₑ": {"in the ab plane": 23, "along c": 23}, "hole_density_of_states_mass_mₑ": 26, "effective_density_of_valence_states_at_300_K_per_cm3": 3.3e+21, "valence_top_at": "zone-boundary point k = (0.5, 0.5, 0)", "distance_to_the_next_valence_band_eV": 0.0}, "structure": {"cell": {"a": 8.499, "c": 10.069}, "sites": [["Li", "18f", 0.0389, 0.2652, 0.2102], ["Rh", "3a", 0, 0, 0], ["Rh", "3b", 0, 0, 0.5], ["F", "18f", 0.0191, 0.187, 0.8742], ["F", "18f", 0.0162, 0.2052, 0.3959]], "relaxed_in": "r²SCAN", "starting_structure": "a calculated one from the Alexandria database"}, "ground_state": {"method": "r²SCAN", "program": "dft", "energy_above_hull_meV_per_atom": 18, "magnetic_order": "none"}, "notes_on_the_results": {"notes": ["Two bands meet at the conduction bottom, to within 5 meV.", "The remaining notes are on the crystal's structure and ground state.", "The crystal lies 18 meV per atom above another structure of this formula, one built by analogy with a form of Li₃ScF₆, in space group P-3c1."], "on_the_method": {"known_error": "We have no test on bands as narrow as its electrons' and holes', whose masses depend strongly on the functional, and whose real carriers often hop as small polarons."}}, "run_times": {"this_property": ["r²SCAN single point with band energies, 5 runs (20 atoms, 54 k-points): from 3 s (bands at 46 k-points) to 22 s (bands at 320 k-points) on 16 vCPUs, summing to 47 s.", "BoltzTraP2, band interpolation and Boltzmann transport (20 atoms, 10 bands, 344 irreducible k-points): 9 s on 4 vCPUs (AMD EPYC).", "Together these used 13 vCPU-minutes."]}}